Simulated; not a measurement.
{"formula": "Sn5O2(PO4)2", "space_group": "P-1", "property": "electric field gradients and quadrupole couplings", "method": {"name": "r²SCAN", "program": "dft", "known_error": "In our tests on 74 crystals, 83 quadrupole couplings of various elements lay typically 10% from the measured ones, and within 25% four times in five, though small ones can be far off."}, "notes": ["The gradients are for atoms at rest. Vzz is the tensor's principal value of largest size. A coupling is the size of eQVzz/h, for the isotope's tabulated quadrupole moment Q (Stone, IAEA, INDC(NDS)-0833, 2021). A site's number counts its element's sites in the structure's order.", "Spin–orbit coupling is left out, which can move the gradients at and beside Sn. In our tests it moved some heavy elements' by next to nothing, and Bi's in Bi₂Se₃ by over half.", "The remaining notes are on the crystal's structure and ground state.", "The gap in r²SCAN is typically 20 to 30% too narrow, by our tests."], "caution": "Some of these results are doubtful; see the notes after them.", "values": {"sites": {"Sn1": {"Vzz_1e21_V_per_m2": -29.0, "asymmetry": 0.26}, "Sn2": {"Vzz_1e21_V_per_m2": -29.4, "asymmetry": 0.69}, "Sn3": {"Vzz_1e21_V_per_m2": -31.1, "asymmetry": 0.24}, "Sn4": {"Vzz_1e21_V_per_m2": -30.9, "asymmetry": 0.44}, "Sn5": {"Vzz_1e21_V_per_m2": -28.9, "asymmetry": 0.32}, "P1": {"Vzz_1e21_V_per_m2": 1.11, "asymmetry": 0.61}, "P2": {"Vzz_1e21_V_per_m2": 0.38, "asymmetry": 0.91}, "O1": {"Vzz_1e21_V_per_m2": -7.38, "asymmetry": 0.19, "Vzz_axis": "at 80° to its shortest bond (to Sn)", "isotope": "17O", "quadrupole_coupling_size_MHz": 4.57, "highest_NQR_line_MHz": 1.36}, "O2": {"Vzz_1e21_V_per_m2": 8.54, "asymmetry": 0.59, "Vzz_axis": "towards a neighbouring P", "isotope": "17O", "quadrupole_coupling_size_MHz": 5.29, "highest_NQR_line_MHz": 1.5}, "O3": {"Vzz_1e21_V_per_m2": 9.16, "asymmetry": 0.58, "Vzz_axis": "at 15° to its shortest bond (to P)", "isotope": "17O", "quadrupole_coupling_size_MHz": 5.67, "highest_NQR_line_MHz": 1.61}, "O4": {"Vzz_1e21_V_per_m2": -8.18, "asymmetry": 0.04, "Vzz_axis": "at 90° to its shortest bond (to Sn)", "isotope": "17O", "quadrupole_coupling_size_MHz": 5.06, "highest_NQR_line_MHz": 1.52}, "O5": {"Vzz_1e21_V_per_m2": 10.0, "asymmetry": 0.24, "Vzz_axis": "towards a neighbouring P", "isotope": "17O", "quadrupole_coupling_size_MHz": 6.2, "highest_NQR_line_MHz": 1.84}, "O6": {"Vzz_1e21_V_per_m2": 9.73, "asymmetry": 0.29, "Vzz_axis": "towards a neighbouring P", "isotope": "17O", "quadrupole_coupling_size_MHz": 6.03, "highest_NQR_line_MHz": 1.78}, "O7": {"Vzz_1e21_V_per_m2": 9.81, "asymmetry": 0.37, "Vzz_axis": "towards a neighbouring P", "isotope": "17O", "quadrupole_coupling_size_MHz": 6.07, "highest_NQR_line_MHz": 1.78}, "O8": {"Vzz_1e21_V_per_m2": 8.68, "asymmetry": 0.55, "Vzz_axis": "towards a neighbouring P", "isotope": "17O", "quadrupole_coupling_size_MHz": 5.37, "highest_NQR_line_MHz": 1.53}, "O9": {"Vzz_1e21_V_per_m2": 9.0, "asymmetry": 0.35, "Vzz_axis": "towards a neighbouring P", "isotope": "17O", "quadrupole_coupling_size_MHz": 5.57, "highest_NQR_line_MHz": 1.63}, "O10": {"Vzz_1e21_V_per_m2": 9.93, "asymmetry": 0.29, "Vzz_axis": "towards a neighbouring P", "isotope": "17O", "quadrupole_coupling_size_MHz": 6.15, "highest_NQR_line_MHz": 1.82}}}, "structure": {"cell": {"a": 7.209, "b": 7.233, "c": 12.994, "alpha": 88.56, "beta": 86.54, "gamma": 61.73}, "sites": [["Sn", "2i", -0.0023, 0.3064, 0.3349], ["Sn", "2i", 0.062, 0.7664, 0.3684], ["Sn", "2i", 0.1964, 0.194, 0.8819], ["Sn", "2i", 0.325, 0.6928, 0.1249], ["Sn", "2i", 0.4432, 0.7828, 0.6414], ["P", "2i", 0.0617, 0.8029, 0.8954], ["P", "2i", 0.4768, 0.2385, 0.6223], ["O", "2i", 0.061, 0.7084, 0.212], ["O", "2i", 0.0792, 0.7089, 0.0062], ["O", "2i", 0.1112, 0.6266, 0.8172], ["O", "2i", 0.1154, 0.9093, 0.6494], ["O", "2i", 0.1673, 0.025, 0.1144], ["O", "2i", 0.2232, 0.8839, 0.8808], ["O", "2i", 0.3194, 0.4737, 0.6134], ["O", "2i", 0.3473, 0.7908, 0.3051], ["O", "2i", 0.3582, 0.1197, 0.6655], ["O", "2i", 0.4105, 0.8519, 0.4824]], "relaxed_in": "r²SCAN", "starting_structure": "a calculated one from the Materials Project"}, "ground_state": {"method": "r²SCAN", "program": "dft", "energy_above_hull_meV_per_atom": 0, "magnetic_order": "none"}, "notes_on_the_results": {"notes": ["By Löwdin's projections, O10's p orbital along the axis of Vzz holds 1.52 electrons, and the two across it 1.79 each on average; O5's p orbital along the axis of Vzz holds 1.52 electrons, and the two across it 1.80 each on average; O7's p orbital along the axis of Vzz holds 1.53 electrons, and the two across it 1.79 each on average. These counts move charge from anions to cations, so they compare only between sites with like neighbours, and to about 0.03 electron. In our tests such counts followed large changes of a gradient, but not always those of about 10%.", "Where the asymmetry is near 1, Vzz's sign and axis say little."]}, "run_times": {"this_property": ["r²SCAN single point with electric field gradients (34 atoms, 75 k-points): 26 s on 16 vCPUs (AMD EPYC).", "r²SCAN single point (34 atoms, 75 k-points): 38 s on 16 vCPUs (AMD EPYC).", "Together these used 17 vCPU-minutes."]}}